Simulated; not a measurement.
{"formula": "C6H8FNO2", "space_group": "P4_1", "property": "refractive index and optical absorption", "method": {"name": "r²SCAN+rVV10 by independent particles, moved to HSE06's gap, without excitons, local fields, phonons or spin–orbit coupling", "program": "dft", "known_error": "In our tests on three crystals of molecules or rare-gas atoms the refractive index was 6 to 9% too high, partly because their relaxed cells are denser than the measured ones."}, "notes": ["The onsets rest on HSE06's gap, which is too narrow in such crystals, and leave out excitons, which lower a real edge and so take back much of that error, or reverse it. In our two tests, that gap lay 0.3 and 0.4 eV above the measured edge of absorption.", "Coordinates of k are in the reciprocal axes of the conventional cell.", "The remaining notes are on the crystal's structure and ground state.", "In a crystal of molecules, the gap in r²SCAN+rVV10 was typically 35 to 45% narrower than by G₀W₀ in our tests."], "caution": "The crystal's structure or ground state is in some doubt; see the notes after the results.", "structure": {"cell": {"a": 6.477, "c": 13.761}, "sites": [["C", "4a", 0.0344, 0.331, 0], ["C", "4a", 0.0763, 0.6605, 0.9663], ["C", "4a", 0.0903, 0.2556, 0.5345], ["C", "4a", 0.1157, 0.6315, 0.5836], ["C", "4a", 0.1783, 0.4143, 0.6016], ["C", "4a", 0.2743, 0.5858, 0.0159], ["H", "4a", 0.0198, 0.176, 0.9708], ["H", "4a", 0.1128, 0.5639, 0.7278], ["H", "4a", 0.1089, 0.7701, 0.9087], ["H", "4a", 0.2145, 0.1865, 0.4915], ["H", "4a", 0.2299, 0.7511, 0.596], ["H", "4a", 0.2996, 0.6586, 0.0864], ["H", "4a", 0.3331, 0.3847, 0.6283], ["H", "4a", 0.4075, 0.6108, 0.9688], ["O", "4a", 0.0035, 0.5254, 0.4238], ["O", "4a", 0.2425, 0.3667, 0.027], ["N", "4a", 0.0332, 0.5194, 0.6674], ["F", "4a", 0.0005, 0.092, 0.5882]], "relaxed_in": "r²SCAN+rVV10", "starting_structure": "a measured one from the Crystallography Open Database"}, "values": {"refractive_index_at_long_wavelengths": 1.6, "electronic_permittivity": 2.57, "refractive_index_at_589_nm": 1.62, "refractive_index_at_589_nm_by_polarisation": {"across c": 1.62, "along c": 1.6}, "birefringence_at_long_wavelengths": 0.024, "birefringence_at_589_nm": 0.025, "abbe_number": 74, "onset_of_direct_absorption_at_1_per_μm_eV": 7.17, "onset_above_band_gap_eV": 0.03, "onset_of_direct_absorption_at_10_per_μm_eV": 7.67, "direct_absorption_at_589_nm_per_μm": 0, "efficiency_of_an_ideal_solar_cell_0.5_μm_thick_by_direct_absorption_percent": 0.0}, "ground_state": {"method": "r²SCAN+rVV10", "program": "dft", "energy_above_hull_meV_per_atom": 366, "magnetic_order": "none"}, "notes_on_the_results": {"notes": ["Every transition is moved up by 1.22 eV, which makes the least direct gap 7.14 eV, as in HSE06. That is also its band gap.", "The transition across r²SCAN+rVV10's least direct gap, at a point near k = (0.03, 0.23, 0.08), is weak: its Kane energy 2|p|²/m is 0.03 eV, as a mean over polarisations (0.04 across c and 0.00 along c). The first transition at that point whose mean Kane energy is 1 eV or more lies 2.45 eV higher.", "The polarisations' onsets lie close together: their spread, from where one reaches 1 per μm to where all do, is 0.07 eV.", "Up to 14 eV, the mean ε₂, smoothed by 0.1 eV, has a peak of 0.85 at 8.0 eV.", "The remaining notes are on the crystal's structure and ground state.", "Its volume ends 5% smaller than in the measured structure from which it began. The calculation leaves out thermal and zero-point expansion.", "Another structure of this formula, a measured one (COD 4025406) in space group P2_12_12_1, lies 7 meV per atom below the crystal."]}, "run_times": {"this_property": ["HSE06 single point with band energies (72 atoms, 8 k-points, bands at 4 k-points): 61 s on 16 vCPUs (Intel Xeon).", "r²SCAN+rVV10 single point with independent-particle optics (72 atoms, 36 k-points, 18-point k-mesh for the optics, 275 bands, k·p interpolation between the k-points): 46 s on 16 vCPUs (Intel Xeon).", "r²SCAN+rVV10 single point with independent-particle optics (72 atoms, 36 k-points, 1 k-point for the optics, 115 empty bands): 35 s on 16 vCPUs (Intel Xeon).", "Together these used 38 vCPU-minutes."]}}